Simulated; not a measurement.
{"formula": "IrSb3", "space_group": "Im-3", "property": "lattice thermal conductivity", "of": {"temperature_K": 600}, "method": {"name": "the phonons' Boltzmann equation with three-phonon, four-phonon and isotope scattering, and wave-like tunnelling between branches, on forces from r²SCAN", "program": "The DFT code, phono3py 4.13 and FourPhonon 1.3, with our own scripts for the force constants and the isotopes' scattering", "known_error": "In our test of r²SCAN near 300 K on 44 crystals that are bonded in three dimensions, it lay typically 13% above single crystals' measured values and 50% above polycrystals', and one in ten was off by a factor of 2. Our tests used an earlier version of our scripts."}, "notes": ["The conductivity is a mean over directions, for the perfect lattice as it is at 0 K, whether or not that survives to this temperature.", "The force constants were fitted to the forces in 54 randomly displaced supercells, with Born charges found by perturbation theory with r²SCAN.", "The strongest bonds set the cubic forces' share, which says little of a loosely held atom.", "The carriers' medians are weighted by the heat that each mode carries, and that of the free path needn't be the product of the other two. These medians follow whichever modes still carry the heat, so more scattering can raise them.", "Branches are counted from the lowest at each wavevector.", "The phonons' mesh has 343 wavevectors, and a listed mode's share of the heat is that of all its equivalent wavevectors together. The modes nearest Γ also stand for the longer waves that the mesh misses, so their shares, and those of the lowest frequencies, depend on the mesh.", "Tunnelling between branches is in the conductivity, and is left out of the shares of the heat and of the medians.", "The grains' walls are taken to scatter every phonon.", "Wavevectors q are in the reciprocal axes of the conventional cell.", "The values leave out spin–orbit coupling."], "caution": "The crystal's structure or ground state is in some doubt; see the notes after the results.", "values": {"conductivity_W_per_m_K": 8.3, "isotopically_pure_conductivity_W_per_m_K": 8.3, "conductivity_in_100_nm_grains_W_per_m_K": 3.9, "frequency_below_which_heat_is_carried_in_100_nm_grains_cm-1": {"50%": 58, "90%": 133}, "percent_of_heat_by_the_lowest_three_branches_in_100_nm_grains": 61, "lattice_thermal_diffusivity_mm2_per_s": 5.1, "isochoric_heat_capacity_MJ_per_m3_K": 1.61, "heat_carriers": {"median_free_path_nm": 120, "median_speed_km_per_s": 2.4, "median_lifetime_ps": 35, "percent_of_heat_capacity_that_carries_half_the_heat": 0.85}, "frequency_below_which_heat_is_carried_cm-1": {"50%": 42, "90%": 109}, "percent_of_heat_by_frequency_cm-1": {"0 to 20": 16, "20 to 40": 31, "40 to 60": 26, "60 to 80": 11, "80 to 100": 4, "100 to 120": 4, "120 to 140": 5, "over 140": 4}, "percent_of_heat_by_branch": {"1": 35, "2": 21, "3": 23, "4": 3, "5": 1, "6": 3, "7 to 48": 14}, "modes_that_carry_the_most_heat": [{"branch": 1, "at": "q = (1/7, 1/7, 0)", "equivalent_wavevectors": 12, "frequency_cm-1": 18, "speed_km_per_s": 2.5, "lifetime_ps": 330, "percent_of_heat": 16.1}, {"branch": 3, "at": "q = (1/7, 1/7, 0)", "equivalent_wavevectors": 12, "frequency_cm-1": 33, "speed_km_per_s": 4.4, "lifetime_ps": 62, "percent_of_heat": 9.6}, {"branch": 3, "at": "q = (2/7, 1/7, 1/7)", "equivalent_wavevectors": 24, "frequency_cm-1": 56, "speed_km_per_s": 4.0, "lifetime_ps": 31, "percent_of_heat": 6.0}, {"branch": 1, "at": "q = (2/7, 1/7, 1/7)", "equivalent_wavevectors": 24, "frequency_cm-1": 33, "speed_km_per_s": 2.5, "lifetime_ps": 54, "percent_of_heat": 3.9}, {"branch": 2, "at": "q = (1/7, 1/7, 0)", "equivalent_wavevectors": 12, "frequency_cm-1": 21, "speed_km_per_s": 2.9, "lifetime_ps": 52, "percent_of_heat": 3.5}, {"branch": 2, "at": "q = (2/7, 1/7, 1/7)", "equivalent_wavevectors": 24, "frequency_cm-1": 35, "speed_km_per_s": 2.6, "lifetime_ps": 43, "percent_of_heat": 3.4}, {"branch": 2, "at": "q = (2/7, 0, 0)", "equivalent_wavevectors": 6, "frequency_cm-1": 26, "speed_km_per_s": 2.4, "lifetime_ps": 170, "percent_of_heat": 3.1}, {"branch": 1, "at": "q = (2/7, 0, 0)", "equivalent_wavevectors": 6, "frequency_cm-1": 25, "speed_km_per_s": 2.4, "lifetime_ps": 120, "percent_of_heat": 2.3}], "heat_capacity_weighted_anharmonic_linewidth_percent_of_frequency": 0.5, "cubic_forces_at_classical_thermal_displacements_percent_of_harmonic": 18, "four_phonon_percent_of_heat_carrying_phonons_scattering": 6, "tunnelling_percent_of_conductivity": 1}, "structure": {"cell": {"a": 9.327}, "sites": [["Ir", "8c", 0.25, 0.25, 0.25], ["Sb", "24g", 0, 0.1534, 0.3397]], "relaxed_in": "r²SCAN", "starting_structure": "a measured one from the Crystallography Open Database"}, "measured": ["The measured thermal conductivity of the lattice is 16 W/(m K), at 300 K (quoted by Toher et al., arXiv:1407.7789, 2014).", "Defects scatter too, so a real sample's value tends to lie below a perfect crystal's."], "ground_state": {"method": "r²SCAN", "program": "dft", "energy_above_hull_meV_per_atom": 0, "magnetic_order": "none"}, "notes_on_the_results": {"notes": ["The isotopes' scattering is by Tamura's formula, with each atom's density of modes from our own sum over 20,833 wavevectors, in place of phono3py's widths. The Boltzmann equation's time includes two further solutions that were made as checks.", "The conductivity may not be converged, since the mesh of phonons has only 343 wavevectors.", "The conductivity would be 7% higher without four-phonon scattering, and 1% lower in the relaxation-time approximation.", "Our own correction for the longest sound waves, which phono3py's mesh samples poorly, gives 16% of the conductivity.", "Tunnelling isn't calculated again for the mean values without four-phonon scattering, with one isotope of each element and in grains, but is held at 0.12 W/(m K).", "By the fitted force constants, the lowest optical mode at Γ is 85 cm⁻¹, with 100% of its kinetic energy on Sb; and the lowest mode of the waves that double the cell, at H, is 55 cm⁻¹, with 69% of its kinetic energy on Sb and 31% on Ir.", "A separate calculation of its harmonic spectrum, by frozen waves, found no imaginary mode at its own wavevectors.", "The remaining notes are on the crystal's structure and ground state.", "In r²SCAN, a gap as narrow as this crystal's is often half the real one, or less."]}, "run_times": {"this_property": ["Drawing of randomly displaced supercells: 1 s on 4 vCPUs (AMD EPYC).", "r²SCAN single point, 58 runs: from 30 s (48 atoms, 12 k-points) to 2.7 min (80 atoms, 36 k-points) on 16 vCPUs (AMD EPYC), summing to 65 min.", "r²SCAN DFPT permittivity and Born charges with their ground state (16 atoms, 5×5×5 k-mesh, 9×9×9 k-mesh for the density and further k-points of its own for the field's response): 77 s on 16 vCPUs (AMD EPYC).", "phono3py and FourPhonon, phonon Boltzmann transport with three-phonon scattering and randomly sampled four-phonon processes, after a fit of force constants to given forces (16 atoms, 343 three-phonon q-points): 2.6 min on 16 vCPUs (Intel Xeon).", "Together these used 18 vCPU-hours."]}}